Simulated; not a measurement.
{"formula": "K3AcU2Te6", "space_group": "C2/m", "property": "band gap", "method": {"name": "HSE06, without phonons or spin–orbit coupling", "program": "dft", "known_error": "We have no test on such magnets, and in our tests on four magnetic dioxides of actinides HSE06 missed the measured gap by 0.3 eV on average."}, "notes": ["The least direct gap is taken within one spin.", "Spin–orbit coupling, which is left out, splits the 5f bands of uranium, and may change this gap markedly.", "HSE06 with spin–orbit coupling isn't set up here for magnets.", "Coordinates of k are in the reciprocal axes of the conventional cell.", "The remaining notes are on the crystal's structure and ground state.", "A partly filled 5f shell has several states in r²SCAN, and a calculation can end in one that is up to 0.1 eV per atom above the lowest, with another gap and another ranking of the magnetic orders.", "The ground state's moments on uranium are the spins alone, without the orbital moments that spin–orbit coupling brings. The real moments on uranium, and their order, may be quite different, or they may vanish.", "The ground state's two gaps alone don't show whether spin–orbit coupling has inverted the bands.", "r²SCAN+rVV10 can choose the wrong magnetic order, or give one to a crystal that really has none."], "caution": "The crystal's structure or ground state is in some doubt; see the notes after the results.", "structure": {"cell": {"a": 8.1, "b": 14.03, "c": 8.544, "beta": 108.45}, "sites": [["K", "2a", 0, 0, 0], ["K", "4g", 0, 0.3364, 0], ["Ac", "2d", 0, 0.5, 0.5], ["U", "4h", 0, 0.1671, 0.5], ["Te", "4i", 0.2291, 0, 0.7207], ["Te", "8j", 0.2463, 0.3279, 0.7217]], "relaxed_in": "r²SCAN+rVV10", "starting_structure": "a calculated one from the Alexandria database"}, "values": {"band_gap_eV": 0.93, "gap_type": "indirect", "valence_top_at": "Γ", "conduction_bottom_at": "zone-boundary point k = (0.5, 0.5, −0.5)", "least_direct_gap_eV": 1.29, "least_direct_gap_at": "zone-boundary point k = (0.5, 0.5, −0.5)", "band_gap_with_spin_orbit_eV": null}, "ground_state": {"method": "r²SCAN+rVV10", "program": "dft", "energy_above_hull_meV_per_atom": 5, "band_gap_eV": 0.43, "band_gap_with_spin_orbit_eV": 0.25, "magnetic_order": "ferromagnetic", "kind_of_order_is_decided_in_this_method": false}, "notes_on_the_results": {"notes": ["Both edges belong to the majority spin.", "The remaining notes are on the crystal's structure and ground state.", "The magnetic order is undecided, since the lowest states are too close to rank with confidence.", "The gap depends on the order: in r²SCAN+rVV10 and on the same k-points, another state, with opposed spins and no net moment, has a gap that is 0.10 eV wider.", "A run with spin–orbit coupling can settle in several states, so it was started both afresh and from the saved density of a run without the coupling. The start from the density gives the values with the coupling, since it ended 13 meV per uranium atom below the fresh start, which had a gap of 0.20 eV. These starts can't rule out a still lower state. Each run that read the density was on the DFT code, and its time includes a repeat of the run that saved it."]}, "run_times": {"this_property": ["HSE06 single point with band energies, 2 runs (12 atoms, 12 k-points, bands at 5 k-points, spin-polarised): 6.4 to 13 min each on 32 vCPUs (Intel Xeon).", "PBEsol+U single point, 2 runs (12 atoms, 6 k-points, spin-polarised): 38 to 84 s each on 4 vCPUs (Intel Xeon).", "PBEsol+U search for the lowest filling of the orbitals (12 atoms, 6 k-points, spin-polarised, light settings): 6.8 min on 4 vCPUs (Intel Xeon).", "Together these used 11 vCPU-hours."]}}